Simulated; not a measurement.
{"material": "amorphous SiO₂/largely crystalline HfO₂ with an oxide layer of 50% Nb and 50% Y", "family": "dipole layers between amorphous silica and largely crystalline hafnia", "design": {"dopant": "Nb", "codopant": "Y", "share": 50}, "added_cations_1e14_per_cm2": {"Nb": 3.63, "Y": 3.63}, "method": "Learned potentials made this structure. NEP89 quenched the two films, and PET-MAD relaxed them, and then, with every mass set to 25 u, melted the middle of the stack at 5000 K, held it at 3200 K for 4.5 ps, cooled it to 1400 K in 9 ps and then to 100 K, and relaxed it. r²SCAN at 500 eV (PAW, Γ point, dipole correction) then relaxed it for up to 12 steps, towards 0.12 eV/Å. Atoms tagged 0 stayed where the potentials put them, and those tagged 2 moved as one body. The undoped stacks' and crystalline oxides' values were calculated beforehand in the DFT code, with the same PAW files. A threshold shift is the vacuum step of a blank, which is the same stack with a layer of HfO₂, less this stack's.", "check_against_measurements": "This method missed its check: for six elements, differences between mean shifts were 0.32 V off, where 0.25 was allowed and predicting no change gives 0.44. That supports a large change's direction, and not its size. The other quantities are unchecked. No measured shift was compared for Nb. Measured with Y alone, in other stacks: −0.14 V for 0.1 nm of its oxide, and −0.22 V for 0.7 nm (Zheng et al., IEEE Transactions on Electron Devices, 2022).", "limits": "There is no silicon channel, gate metal or fixed charge, and the layer was put at the interface by hand. The potentials have no explicit long-range electrostatics. PET-MAD's energies favour large dipoles more than r²SCAN's do, so it probably exaggerates differences between layers. The slab's free faces can set its gap. The melt's height is fixed by an assumed volume for each oxide, which the added thickness mostly repeats.", "note": "This is one small glass. Its step scatters from glass to glass by 0.6 to 1.2 V, depending on the layer, so only the mean of many is a prediction. A state's shares are as the DFT code divides it among the atoms, and another division would give other shares.", "zero_of_the_shifts": "The blank only adds HfO₂ to HfO₂, which should shift nothing, yet its vacuum step lies 0.26 ± 0.05 V from that of the stack with no layer, for an unknown cause. So the zero of these shifts is unsure by about that much, and those from the blank were mostly more negative than the measured ones. This layer's mean shift is negative from the blank and positive from the stack with no layer, so the calculation doesn't show which way it moves a threshold.", "threshold_shift_of_all_cells_V": {"mean": -0.158, "standard_error": 0.061, "cells": 126, "mean_from_the_stack_with_no_layer": 0.104}, "r2SCAN": {"vacuum_step_hafnia_less_silica_eV": -1.293, "slab_gap_eV": 3.391, "highest_filled_state_shares": {"O": 0.96, "Si": 0.0, "Hf": 0.04, "Nb": 0.0, "Y": 0.0}, "lowest_empty_state_shares": {"O": 0.34, "Si": 0.0, "Hf": 0.07, "Nb": 0.59, "Y": 0.0}, "threshold_shift_V": -0.058, "largest_force_left_eV_per_angstrom": 0.094, "dopants": {"Nb": {"effective_coordination_number": 4.23, "oxygen_bond_angstrom": 1.887, "share_of_its_oxygens_on_Si": 0.0, "share_of_its_oxygens_on_Hf": 0.59}, "Y": {"effective_coordination_number": 5.6, "oxygen_bond_angstrom": 2.275, "share_of_its_oxygens_on_Si": 0.42, "share_of_its_oxygens_on_Hf": 0.26}}, "Si_O_Si_bridges": 45, "oxygens_on_one_Si": 6, "O_O_bonds": 0}, "structure_from_the_learned_potentials": {"cell_angstrom": [10.5, 10.5, 29.0], "elements": "O O O O Si O O Si O Si O Si O O O O O Si Si O O Si Si Si O Si O O O Si O O O Si Si O O O Si O Si O O Si O Si O O Si O O O O O Si O O O O O O Si O Si Si O O O Si O O Si O O Hf O O O O O Hf O Hf Hf O O O Hf Hf O Hf Hf O O Hf Hf O O O O O O O O O Hf O O Hf Hf O O O O O O O Hf O O O Hf Hf Hf O Hf Hf O O O Hf O O O Hf O O O Hf O Hf O Hf O O O O Nb O Y Y O Nb O O Nb O O Y O O O O Nb O Y O O", "tags": "111010101100111010101010011111110101000001110000000000011001110011110001112212122212112122222111111122121221212212112121112111222212211221112122111111111111111111111111", "positions_angstrom": [[3.098, 8.594, 9.337], [7.732, 8.168, 9.613], [9.776, 1.909, 11.874], [5.884, 2.443, 5.332], [0.757, 1.605, 11.344], [0.564, 1.267, 5.247], [7.214, 2.002, 12.106], [8.22, 1.629, 8.132], [8.915, 5.98, 9.118], [4.027, 5.204, 10.17], [4.979, 0.571, 7.098], [3.121, 4.092, 7.515], [6.763, 8.508, 12.175], [0.164, 5.375, 11.175], [1.175, 7.856, 11.742], [8.508, 2.124, 5.093], [9.257, 9.102, 11.528], [9.2, 8.319, 5.709], [1.604, 8.239, 8.804], [8.0, 7.351, 5.103], [5.554, 1.072, 9.615], [5.835, 0.018, 8.351], [7.984, 8.106, 11.233], [1.862, 1.843, 8.609], [3.276, 1.653, 5.463], [4.451, 7.814, 8.878], [8.394, 1.895, 9.675], [3.222, 4.964, 8.826], [8.422, 6.601, 11.61], [1.395, 6.372, 10.957], [8.433, 4.072, 10.984], [1.334, 6.753, 9.39], [7.012, 6.582, 7.38], [9.099, 5.473, 10.665], [3.934, 6.487, 6.002], [0.531, 9.205, 9.543], [9.583, 1.3, 7.329], [5.411, 6.386, 5.308], [4.66, 1.943, 6.282], [0.157, 7.94, 5.06], [6.974, 6.236, 5.779], [1.057, 10.465, 11.823], [3.188, 1.925, 9.539], [8.405, 2.458, 11.192], [1.915, 0.639, 7.518], [9.534, 1.0, 5.726], [1.792, 3.168, 7.647], [2.84, 7.321, 5.143], [8.152, 7.243, 8.341], [7.395, 0.229, 7.944], [2.162, 9.77, 5.257], [4.149, 7.168, 7.444], [7.429, 4.682, 5.461], [3.195, 5.057, 6.227], [1.643, 8.293, 5.64], [4.447, 1.622, 12.019], [4.875, 6.588, 9.908], [9.048, 9.944, 5.458], [7.467, 2.858, 7.374], [4.2, 8.348, 12.677], [4.696, 3.798, 10.652], [5.646, 8.302, 13.379], [4.41, 3.12, 7.371], [1.981, 0.748, 5.872], [4.518, 2.028, 10.48], [0.695, 1.624, 9.704], [5.527, 8.989, 8.703], [1.808, 2.608, 11.927], [7.337, 3.072, 5.766], [9.196, 7.953, 7.312], [1.437, 8.235, 7.237], [0.305, 9.176, 11.138], [0.342, 8.943, 20.198], [0.407, 6.082, 20.495], [2.189, 0.58, 23.512], [0.437, 6.979, 23.936], [5.199, 1.051, 16.141], [2.193, 9.827, 21.928], [9.167, 7.17, 18.685], [5.69, 9.834, 21.924], [9.188, 0.581, 23.51], [5.69, 7.307, 22.125], [2.088, 2.547, 19.027], [5.689, 0.584, 23.508], [2.925, 0.152, 15.026], [5.915, 4.281, 17.545], [5.689, 2.057, 22.118], [6.369, 2.394, 17.016], [7.441, 8.421, 22.408], [7.44, 4.538, 23.881], [5.689, 5.833, 23.513], [0.441, 3.166, 22.41], [3.941, 4.538, 23.885], [5.52, 7.41, 17.368], [5.129, 0.367, 19.93], [5.895, 5.983, 16.087], [2.101, 5.814, 13.865], [1.975, 4.436, 18.58], [1.948, 2.947, 14.74], [8.746, 0.408, 19.56], [0.44, 4.536, 23.881], [9.19, 7.302, 22.115], [0.862, 6.498, 16.594], [7.443, 6.981, 23.935], [6.94, 5.947, 19.768], [7.44, 3.171, 22.407], [2.19, 7.299, 22.122], [0.057, 0.785, 15.449], [3.938, 8.419, 22.412], [9.015, 5.691, 20.104], [7.44, 9.788, 23.883], [0.438, 9.786, 23.879], [7.579, 2.242, 15.312], [2.19, 2.049, 22.12], [4.557, 2.906, 14.456], [8.212, 2.166, 17.714], [3.938, 6.979, 23.94], [5.656, 7.516, 19.385], [9.191, 2.052, 22.12], [0.713, 8.673, 14.919], [3.868, 3.318, 20.278], [9.252, 2.362, 19.45], [3.939, 3.17, 22.41], [2.267, 9.243, 19.55], [2.354, 7.421, 18.928], [2.282, 5.733, 19.951], [2.189, 5.83, 23.513], [5.689, 4.585, 21.926], [3.939, 1.729, 23.936], [3.941, 9.788, 23.885], [9.588, 5.695, 17.024], [7.439, 1.731, 23.933], [9.187, 9.83, 21.925], [3.268, 8.013, 15.384], [5.667, 4.2, 19.678], [9.191, 4.579, 21.924], [0.44, 1.728, 23.939], [4.124, 8.692, 20.344], [9.499, 2.322, 16.17], [0.269, 2.005, 17.987], [9.189, 5.832, 23.507], [0.489, 2.85, 20.365], [0.441, 8.416, 22.407], [2.192, 4.578, 21.929], [7.85, 5.984, 16.206], [3.2, 0.67, 19.652], [4.431, 5.923, 19.75], [9.119, 9.098, 19.387], [9.623, 9.406, 17.503], [4.686, 9.447, 16.359], [2.446, 9.097, 13.509], [5.785, 1.978, 18.972], [0.584, 9.764, 16.352], [3.125, 2.284, 17.333], [9.981, 4.134, 15.882], [2.432, 6.349, 15.569], [7.429, 8.517, 20.221], [5.539, 9.664, 18.485], [3.01, 3.85, 13.063], [9.363, 4.453, 18.63], [3.891, 5.316, 16.025], [2.833, 5.603, 11.283], [2.055, 9.785, 17.584], [3.245, 1.966, 15.533], [7.566, 3.371, 20.316], [6.039, 1.354, 13.703], [5.793, 9.626, 14.356], [5.844, 6.994, 14.349]]}, "structure_after_r2SCAN": {"cell_angstrom": [10.5, 10.5, 29.0], "elements": "O O O O Si O O Si O Si O Si O O O O O Si Si O O Si Si Si O Si O O O Si O O O Si Si O O O Si O Si O O Si O Si O O Si O O O O O Si O O O O O O Si O Si Si O O O Si O O Si O O Hf O O O O O Hf O Hf Hf O O O Hf Hf O Hf Hf O O Hf Hf O O O O O O O O O Hf O O Hf Hf O O O O O O O Hf O O O Hf Hf Hf O Hf Hf O O O Hf O O O Hf O O O Hf O Hf O Hf O O O O Nb O Y Y O Nb O O Nb O O Y O O O O Nb O Y O O", "tags": "111010101100111010101010011111110101000001110000000000011001110011110001112212122212112122222111111122121221212212112121112111222212211221112122111111111111111111111111", "positions_angstrom": [[3.107, 8.579, 9.336], [7.734, 8.227, 9.563], [9.713, 2.037, 11.87], [5.884, 2.443, 5.332], [0.696, 1.758, 11.316], [0.564, 1.267, 5.247], [7.074, 2.143, 11.948], [8.22, 1.629, 8.132], [8.926, 6.027, 9.148], [4.028, 5.182, 10.166], [4.979, 0.571, 7.098], [3.121, 4.092, 7.515], [6.785, 8.777, 12.069], [0.149, 5.531, 11.258], [1.227, 8.048, 11.686], [8.508, 2.124, 5.093], [9.274, 9.221, 11.45], [9.2, 8.319, 5.709], [1.602, 8.269, 8.802], [8.0, 7.351, 5.103], [5.556, 1.078, 9.604], [5.835, 0.018, 8.351], [7.991, 8.242, 11.176], [1.862, 1.843, 8.609], [3.276, 1.653, 5.463], [4.459, 7.797, 8.884], [8.409, 1.974, 9.654], [3.209, 4.947, 8.835], [8.371, 6.735, 11.612], [1.398, 6.522, 11.019], [8.424, 4.188, 11.0], [1.284, 6.811, 9.424], [7.012, 6.582, 7.38], [9.097, 5.593, 10.716], [3.934, 6.487, 6.002], [0.565, 9.315, 9.485], [9.583, 1.3, 7.329], [5.411, 6.386, 5.308], [4.66, 1.943, 6.282], [0.157, 7.94, 5.06], [6.974, 6.236, 5.779], [1.036, 10.633, 11.73], [3.17, 1.859, 9.535], [8.356, 2.577, 11.147], [1.915, 0.639, 7.518], [9.534, 1.0, 5.726], [1.792, 3.168, 7.647], [2.84, 7.321, 5.143], [8.152, 7.243, 8.341], [7.395, 0.229, 7.944], [2.162, 9.77, 5.257], [4.149, 7.168, 7.444], [7.429, 4.682, 5.461], [3.195, 5.057, 6.227], [1.643, 8.293, 5.64], [4.298, 1.289, 11.952], [4.916, 6.539, 9.872], [9.048, 9.944, 5.458], [7.467, 2.858, 7.374], [4.178, 8.395, 12.24], [4.598, 3.733, 10.715], [5.533, 8.47, 13.093], [4.41, 3.12, 7.371], [1.981, 0.748, 5.872], [4.47, 1.945, 10.497], [0.659, 1.764, 9.682], [5.518, 8.989, 8.693], [1.78, 2.711, 11.932], [7.337, 3.072, 5.766], [9.196, 7.953, 7.312], [1.437, 8.235, 7.237], [0.321, 9.302, 11.079], [0.307, 9.383, 19.876], [0.366, 6.551, 20.178], [2.143, 1.04, 23.188], [0.39, 7.438, 23.612], [5.134, 1.347, 15.855], [2.146, 10.286, 21.604], [9.097, 7.592, 18.309], [5.644, 10.294, 21.601], [9.142, 1.041, 23.186], [5.643, 7.767, 21.801], [2.039, 2.978, 18.74], [5.643, 1.043, 23.185], [2.687, 0.565, 14.91], [5.789, 4.626, 17.207], [5.643, 2.517, 21.795], [6.294, 2.723, 16.77], [7.394, 8.88, 22.084], [7.394, 4.998, 23.558], [5.643, 6.293, 23.189], [0.394, 3.626, 22.086], [3.894, 4.997, 23.561], [5.36, 7.773, 17.079], [5.066, 0.764, 19.651], [5.747, 6.318, 15.834], [1.78, 6.151, 13.527], [1.914, 4.858, 18.268], [1.808, 3.341, 14.77], [8.7, 0.816, 19.15], [0.393, 4.996, 23.558], [9.144, 7.762, 21.792], [0.746, 6.937, 16.245], [7.396, 7.44, 23.611], [6.892, 6.359, 19.41], [7.394, 3.63, 22.084], [2.143, 7.759, 21.798], [-0.052, 1.135, 15.079], [3.892, 8.878, 22.088], [8.986, 6.149, 19.77], [7.393, 10.248, 23.559], [0.392, 10.246, 23.555], [7.502, 2.467, 15.066], [2.143, 2.509, 21.797], [4.405, 3.17, 14.14], [8.164, 2.691, 17.422], [3.891, 7.439, 23.616], [5.631, 7.949, 19.087], [9.144, 2.512, 21.797], [0.85, 9.098, 14.455], [3.82, 3.765, 19.963], [9.202, 2.781, 19.145], [3.892, 3.629, 22.086], [2.221, 9.655, 19.2], [2.316, 7.834, 18.596], [2.239, 6.158, 19.629], [2.143, 6.289, 23.19], [5.642, 5.045, 21.603], [3.892, 2.189, 23.612], [3.894, 10.247, 23.561], [9.482, 6.079, 16.674], [7.392, 2.19, 23.61], [9.141, 10.29, 21.601], [3.251, 8.39, 14.968], [5.617, 4.641, 19.366], [9.144, 5.039, 21.6], [0.393, 2.187, 23.616], [4.075, 9.132, 20.024], [9.44, 2.688, 15.862], [0.256, 2.411, 17.664], [9.143, 6.292, 23.184], [0.441, 3.285, 20.052], [0.394, 8.875, 22.083], [2.145, 5.038, 21.605], [7.695, 6.384, 15.972], [3.146, 1.096, 19.357], [4.388, 6.358, 19.454], [9.144, 9.515, 18.967], [9.866, 9.804, 17.182], [4.446, 9.777, 16.211], [2.797, 9.727, 13.086], [5.771, 2.355, 18.706], [0.758, 10.191, 15.872], [3.283, 2.763, 17.161], [9.801, 4.518, 15.523], [2.262, 6.813, 15.151], [7.425, 8.934, 19.877], [5.514, 10.061, 18.205], [2.751, 4.212, 13.017], [9.354, 4.891, 18.324], [3.688, 5.685, 15.547], [2.84, 5.699, 11.229], [2.23, 10.145, 17.231], [3.193, 2.357, 15.388], [7.523, 3.802, 19.997], [5.941, 1.521, 13.581], [5.379, 9.832, 14.04], [5.786, 7.183, 14.042]]}, "run_times": ["melt and quench of 2 cells with the learned potential PET-MAD, 64 runs (168 atoms): 2,430 to 6,181 s each on 4 vCPUs (AMD EPYC, Intel Xeon).", "r²SCAN relaxation, 128 runs (168 atoms): 105 to 1,023 s each on 16 vCPUs (AMD EPYC, Intel Xeon).", "HSE06 single point, 4 runs (168 atoms): 433 to 1,474 s each on 16 vCPUs (AMD EPYC, Intel Xeon)."]}